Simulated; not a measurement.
{"title": "CH₃* → CH₃(g), at a surface As adatom on InAs(111)B-2×2", "sort": "desorption of a radical", "process": "epitaxy on InAs from the vapour, or its doping, pretreatment or contamination", "equation": "CH₃* → CH₃(g)", "surface": "InAs(111)B-2×2: one As trimer and one rest atom in each 2×2 unit. It is clean but for the reacting site. The site is two atoms of one trimer (As and As), of which the first bears CH₃ and the second nothing. The step takes place at the first of those two atoms. In the equation, * marks a group on the surface.", "series": [{"series": "desorption of a radical, as the crystal changes (reaction: CH₃* → CH₃(g); face: (111)B-2×2; cover of the other sites: none; other atom's group: nothing; at a surface As adatom)", "what_changes": "the crystal", "here": "InAs"}, {"series": "desorption of a radical, as the face changes (reaction: CH₃* → CH₃(g); crystal: InAs; cover of the other sites: none; other atom's group: nothing)", "what_changes": "the face", "here": "(111)B-2×2, at a surface As adatom"}, {"series": "desorption of a radical, as the reaction changes (crystal: InAs; face: (111)B-2×2; cover of the other sites: none; other atom's group: nothing; at a surface As adatom)", "what_changes": "the reaction", "here": "CH₃* → CH₃(g)"}], "method": {"slab": "The slab has 6 atomic layers, and was built at the bulk's r²SCAN+rVV10 lattice constants. Its lowest two layers are held, as is the underside's ending of H on three dangling bonds in four and AsH₃ on the fourth. The top's reconstruction and cover were chosen, and weren't tested against others. For this record DFT relaxed all but the 45 held atoms of the slab's 106 (In₃₆As₄₈CH₂₁), in a periodic cell of 14.90 by 14.90 Å at 60° (1.92 nm²) that is 27.5 Å high.", "dft": "Plane-wave PAW DFT in our DFT code, with a cutoff of 510 eV (around which the plane waves fade out), a 2×2 mesh of k-points shifted from Γ by 0.5 and 0.5 of a step, Gaussian smearing of 0.02 eV and a dipole correction. Each gas is one molecule in a box, at the same cutoff. Structures were converged on r²SCAN+rVV10's own forces, to 0.03 eV/Å unless a doubt says otherwise, by our optimiser, in which a learned potential only chooses the next point. Each energy is then a single point with a search for lower electronic states, magnetic ones included. The values in HSE06-D3(BJ), rev-vdW-DF2, RPBE and ωB97M-V are such single points on r²SCAN+rVV10's structures, and not those methods' own minima or saddles. RPBE has no dispersion term, so can put a state that dispersion binds, as it does a large adsorbed molecule, far too high.", "search": "Where a state's sites or forms were searched, that was done with the potential PET-MAD (PET-MAD-S 1.6, learned from r²SCAN without spin), with D3(BJ) added. DFT relaxed the lowest few, and its lowest is given, passing over any that were seen to have split or swapped atoms. A lower form may exist.", "warnings": "The optimiser's points go through the program's interface for dynamics, which can warn of a trajectory's energy whenever the search jumps to an unrelated structure. A real change of electronic state at a given structure shows against its single point, and is then listed as a doubt."}, "known_errors": ["Too few measurements were found to check this sort of step. Against the measured barrier to methyl's desorption from GaAs(001), whose face and coverage needn't be ours, r²SCAN+rVV10 was 0.37 eV too low (19% of its size). On the same structures the error was 0.26 eV (13%) in HSE06-D3(BJ), 0.36 eV (18%) in rev-vdW-DF2, 0.74 eV (38%) in RPBE.", "On our structures, mostly of non-metals, VASP's single points repeated 133 of r²SCAN+rVV10's barriers to 0.008 eV on average (1% of their mean size), and 159 reaction energies to 0.012 eV (1%). A finer k-mesh moved such values by under 0.01 eV on average (under 1%), and by 0.17 eV at most.", "Energies are electronic ones, extrapolated to no smearing, with no zero-point, thermal or entropy terms and no spin–orbit coupling. They hold for this slab and coverage, and the slab's size wasn't varied for this case."], "values": [{"quantity": "desorption energy", "definition": "The energy that it takes to break the As–C bond and carry the radical to the gas, with the surface relaxed before and after. No path between the two was calculated.", "eV": {"r²SCAN+rVV10": 0.92, "HSE06-D3(BJ)": 1.01, "rev-vdW-DF2": 1.02, "RPBE": 0.74}, "agreement": "The slab's 3 methods with dispersion agree on the sign, and span 0.10 eV, or 11% of r²SCAN+rVV10's value. RPBE, without dispersion, has the same sign as r²SCAN+rVV10."}], "states": {"about": "All of these are r²SCAN+rVV10's, unless a key names another method. An atom's number is its place in the cell, and a bonded neighbour is any atom within about 1.3 times the sum of the covalent radii, which at a saddle can be a mere contact. Bader's charges are left out where their basins were doubtful, and on a slab with covalent bonds between like atoms, where their signs can mislead. Löwdin's are on another scale, and are too positive by the electrons that their orbitals miss, as their mean shows. Atoms' moments are Hirshfeld's. A slab's gap and edges are those of the whole thin slab at its k-points, surface states and underside included, so they aren't the material's own. Those points omit Γ, so they can overstate even the slab's gap, and serve only to compare states. Where a molecule has no bound empty level, its LUMO is a state of its box. The dipole is the whole cell's, and is positive where its positive end is on top.", "each": [{"state": "the surface before", "formula": "In₃₆As₄₈CH₂₁", "forms_relaxed_by_dft": 2, "bonded_neighbours_Å": {"As97": "C103 1.99, As99 2.45, As98 2.45", "C103": "H104 1.09, H106 1.09, H105 1.09, As97 1.99"}, "loewdin_charges_e": {"As97": 0.29, "C103": -0.61, "mean of all atoms": 0.03}, "moments_muB": {"cell": 1.0, "As4": 0.55}, "gap_eV": {"r²SCAN+rVV10": 0.83, "HSE06-D3(BJ)": 1.2}, "band_edges_from_the_vacuum_eV": {"r²SCAN+rVV10": {"highest_filled": -5.05, "lowest_empty": -4.22}, "HSE06-D3(BJ)": {"highest_filled": -5.25, "lowest_empty": -4.05}}, "dipole_e_Å": -1.3, "positions_Å": "As97 9.51 3.68 19.48; As98 11.67 4.83 19.25; As99 9.52 6.12 19.23; C103 9.45 3.58 21.47; H104 9.98 4.42 21.92; H105 8.40 3.60 21.76; H106 9.91 2.64 21.77"}, {"state": "the surface after", "formula": "In₃₆As₄₈H₁₈", "forms_relaxed_by_dft": 2, "bonded_neighbours_Å": {"As97": "As4 2.45, As98 2.49, As99 2.50"}, "loewdin_charges_e": {"As97": 0.08, "mean of all atoms": 0.03}, "gap_eV": {"r²SCAN+rVV10": 1.37, "HSE06-D3(BJ)": 1.68}, "band_edges_from_the_vacuum_eV": {"r²SCAN+rVV10": {"highest_filled": -5.44, "lowest_empty": -4.07}, "HSE06-D3(BJ)": {"highest_filled": -5.61, "lowest_empty": -3.93}}, "dipole_e_Å": -1.62, "positions_Å": "As4 8.76 2.26 16.89; As97 9.21 3.05 19.16; As98 11.37 4.30 19.16; As99 9.21 5.55 19.16"}, {"state": "CH₃ in the gas", "formula": "CH₃", "bonded_neighbours_Å": {"C1": "H4 1.08, H3 1.08, H2 1.08"}, "loewdin_charges_e": {"C1": -0.48, "mean of all atoms": 0.04}, "moments_muB": {"molecule": 1.0, "C1": 0.82}, "homo_lumo_gap_eV": {"r²SCAN+rVV10": 3.84, "HSE06-D3(BJ)": 4.4}}]}, "run_times": ["relaxations with the learned potential PET-MAD and D3(BJ), 2 runs (102 to 106 atoms): 26 to 53 s each on 8 vCPUs (AMD EPYC, Intel Xeon).", "r²SCAN+rVV10 relaxation in our DFT code, with the learned potential PET-MAD choosing the steps, 2 runs (106 atoms): 735 to 1,013 s each on 32 vCPUs (AMD EPYC).", "r²SCAN+rVV10 single point in our DFT code, with a search for lower electronic states, 2 runs (106 atoms): 153 to 382 s each on 32 vCPUs (AMD EPYC, Intel Xeon).", "rev-vdW-DF2 single point in our DFT code, with a search for lower electronic states (106 atoms): 307 s on 32 vCPUs (Intel Xeon).", "RPBE single point in our DFT code, with a search for lower electronic states (106 atoms): 109 s on 32 vCPUs (AMD EPYC).", "HSE06-D3(BJ) single point in our DFT code, with a search for lower electronic states, 2 runs (102 to 106 atoms): 37 to 38 s each on one H100.", "r²SCAN+rVV10 relaxation in our DFT code, with the learned potential PET-MAD choosing the steps, 2 runs (102 atoms): 111 to 193 s each on 16 vCPUs (AMD EPYC, Intel Xeon).", "r²SCAN+rVV10 single point in our DFT code, with a search for lower electronic states, 2 runs (102 atoms): 343 to 450 s each on 16 vCPUs (AMD EPYC 9755, Intel Xeon).", "rev-vdW-DF2 single point in our DFT code, with a search for lower electronic states (102 atoms): 430 s on 16 vCPUs (Intel Xeon).", "RPBE single point in our DFT code, with a search for lower electronic states (102 atoms): 261 s on 16 vCPUs (AMD EPYC 9755).", "ωB97M-V single point in our DFT code, with a search for lower electronic states (102 atoms): 134 s on one H100.", "r²SCAN+rVV10 relaxation of a molecule in our DFT code, with the learned potential PET-MAD choosing the steps (4 atoms): 38 s on 8 vCPUs (AMD EPYC).", "r²SCAN+rVV10 single point of a molecule in our DFT code, with a search for lower electronic states (4 atoms): 19 s on 8 vCPUs (AMD EPYC).", "rev-vdW-DF2 single point of a molecule in our DFT code, with a search for lower electronic states (4 atoms): 12 s on 8 vCPUs (AMD EPYC).", "RPBE single point of a molecule in our DFT code, with a search for lower electronic states (4 atoms): 8 s on 8 vCPUs (AMD EPYC).", "HSE06-D3(BJ) single point of a molecule in our DFT code, with a search for lower electronic states (4 atoms): 12 s on 8 vCPUs (AMD EPYC).", "ωB97M-V single point of a molecule in our DFT code, with a search for lower electronic states (4 atoms): 27 s on 8 vCPUs (AMD EPYC)."]}